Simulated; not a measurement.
{"formula": "C10H4Cl4O2", "space_group": "I4_1/a", "property": "orbital make-up of the electronic states", "method": {"name": "r²SCAN+rVV10, with Löwdin's projections of the states", "program": "our DFT code", "known_error": "In our tests on 61 crystals, our DFT code and VASP agreed within 0.05 eV on a centre and 1 point on a share nine times in ten, but another choice of orbitals often changes a share by 10 to 60% of itself, and typically moves a centre by 0.1 eV, or by 0.3 for an early metal's d and 0.7 for a metal's p."}, "notes": ["Our DFT code projects the states on free atoms' orbitals, made orthogonal by Löwdin's method, and our own script averages over energy, so counts and shares are approximate.", "A shell's centre is the mean energy of the middle 80% of its filled states, over all its element's atoms, and its marks are the means around their 10% and 90% points. Its count includes its share of the bonds, so a formally empty shell has one too.", "What a shell has below the lowest energy that is counted, as in the 2s bands of N, O and F, is left out, so its count can be short.", "Energies are from the valence-band top, and states are counted down to −12 eV. A shell may have gaps between its marks, so its centre is a mean and needn't be a level. Weight in a distant band can pull a mark far out, and the centre too.", "The shares of the highest filled and the lowest empty state are means over any states that are degenerate with them. Those within 0.3 eV can differ, since a flatter band nearby can outweigh that state.", "The rest of the states lies in shells that aren't named, such as most elements' outer s, or in no orbital, as between the atoms.", "The remaining notes are on the crystal's structure and ground state.", "In a crystal of molecules, the gap in r²SCAN+rVV10 was typically 35 to 45% narrower than by G₀W₀ in our tests."], "values": {"filled_shells": {"C 2p": {"electrons_per_atom": 2.6, "centre_eV": -4.3, "lower_mark_eV": -9.0, "upper_mark_eV": -0.6}, "H 1s": {"electrons_per_atom": 0.5, "centre_eV": -7.47, "lower_mark_eV": -9.4, "upper_mark_eV": -5.5}, "O 2p": {"electrons_per_atom": 4.7, "centre_eV": -3.96, "lower_mark_eV": -8.7, "upper_mark_eV": -1.3}, "Cl 3p": {"electrons_per_atom": 5.0, "centre_eV": -2.84, "lower_mark_eV": -6.2, "upper_mark_eV": -0.8}}, "shares_within_0.3_eV_of_the_valence_band_top_percent": {"C 2p": 51, "Cl 3p": 44, "O 2p": 4, "the rest": 1}, "shares_within_0.3_eV_of_the_conduction_band_bottom_percent": {"C 2p": 73, "Cl 3p": 8, "O 2p": 7, "H 1s": 2, "the rest": 11}, "shares_of_the_highest_filled_state_percent": {"C 2p": 50, "Cl 3p": 45, "O 2p": 3, "the rest": 1}, "shares_of_the_lowest_empty_state_percent": {"C 2p": 69, "Cl 3p": 9, "O 2p": 6, "H 1s": 2, "the rest": 14}}, "structure": {"origin_choice": 2, "cell": {"a": 16.443, "c": 8.557}, "sites": [["C", "16f", 0.0178, 0.0652, 0.3957], ["C", "16f", 0.0494, 0.4224, 0.5149], ["C", "16f", 0.0623, 0.4977, 0.6144], ["C", "16f", 0.1258, 0.4009, 0.4374], ["C", "16f", 0.1312, 0.0598, 0.8669], ["H", "16f", 0.0656, 0.3145, 0.6211], ["H", "16f", 0.1142, 0.0026, 0.9157], ["O", "16f", 0.0249, 0.359, 0.6182], ["Cl", "16f", 0.0351, 0.1474, 0.2768], ["Cl", "16f", 0.138, 0.4865, 0.7504]], "relaxed_in": "r²SCAN+rVV10", "starting_structure": "a measured one from the Crystallography Open Database"}, "ground_state": {"method": "r²SCAN+rVV10", "program": "our DFT code", "energy_above_hull_meV_per_atom": 520, "magnetic_order": "none"}, "notes_on_the_results": {"notes": ["The remaining notes are on the crystal's structure and ground state.", "Its volume ends 7% smaller than in the measured structure from which it began. The calculation leaves out thermal and zero-point expansion."]}, "run_times": {"this_property": ["Our DFT code, r²SCAN+rVV10 single point with density of states (80 atoms, 4×4×4 k-mesh, 8×8×8 k-mesh for the density of states): 14 min on 16 vCPUs (Intel Xeon)."]}}